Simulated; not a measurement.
{"formula": "In5Bi6", "space_group": "Immm", "property": "relaxed structure and formation energy", "method": {"name": "r²SCAN+rVV10", "program": "our DFT code"}, "notes": ["The hull is built from a list of measured and predicted phases of these elements, in the same method. Most of those were relaxed by a learned potential and then loosely by DFT, which in a few left the potential's cell as it was.", "Without spin–orbit coupling, which lowers free atoms of Tl, Pb, Bi and Po, the cohesive energy is too high.", "The states at the Fermi level are averaged over about 0.1 eV.", "A label such as In1 counts that element's sites, in the structure's order.", "The formation energy is relative to fcc In and rhombohedral Bi.", "Our list of phases has no other structure of this formula, so none was compared."], "structure": {"cell": {"a": 4.288, "b": 9.027, "c": 17.01}, "sites": [["In", "2a", 0, 0, 0], ["In", "4i", 0, 0, 0.2784], ["In", "4j", 0.5, 0, 0.1376], ["Bi", "4h", 0, 0.1697, 0.5], ["Bi", "8l", 0, 0.2812, 0.1421]], "relaxed_in": "r²SCAN+rVV10", "before_relaxation": {"source": "a calculated one from the Alexandria database", "space_group": "C2/m", "cell": {"a": 9.648, "b": 17.792, "c": 4.529, "beta": 117.35}, "sites": [["In", "2a", 0, 0, 0], ["In", "4g", 0, 0.2651, 0], ["In", "4h", 0, 0.1382, 0.5], ["Bi", "4i", 0.313, 0, 0.8132], ["Bi", "8j", 0.1956, 0.3625, 0.6996]]}}, "values": {"formation_energy_eV_per_atom": 0.061, "energy_above_hull_meV_per_atom": 97, "cohesive_energy_eV_per_atom": 2.53, "band_gap_eV": 0.0, "states_at_fermi_level_per_eV_per_atom": 0.47, "unenhanced_sommerfeld_coefficient_mJ_per_K2_per_mol_of_atoms": 1.1, "density_g_per_cm3": 9.22, "volume_Å3_per_atom": 29.92, "magnetic_order": "none", "formation_energy_with_spin_orbit_eV_per_atom": 0.05, "band_gap_with_spin_orbit_eV": 0.0, "states_at_fermi_level_with_spin_orbit_per_eV_per_atom": 0.43, "dimensions_of_bonding": 3, "is_polar": false, "nearest_neighbours_Å": {"Bi–Bi": 3.06, "In–In": 3.17, "In–Bi": 3.21}, "neighbours": {"In1": "4 In at 3.17 Å and 8 Bi (4 at 3.51 and 4 at 3.67 Å) [distorted cuboctahedron]", "In2": "6 Bi (4 at 3.21 and 2 at 3.44 Å) and 2 In at 3.21 Å", "In3": "4 In (2 at 3.17 and 2 at 3.21 Å) and 6 Bi (4 at 3.32 and 2 at 3.79 Å)", "Bi1": "5 Bi (1 at 3.06 and 4 at 3.26 Å) and 4 In (2 at 3.67 and 2 at 3.79 Å)", "Bi2": "6 In at 3.21 to 3.51 Å and 2 Bi at 3.26 Å"}, "lowest_mixture_of_other_formulas": [{"formula": "InBi", "space_group": "F-43m", "share_of_atoms": 0.909, "formation_energy_eV_per_atom": -0.04, "structure_is_from": "the Materials Project"}, {"formula": "Bi", "share_of_atoms": 0.091}], "energy_above_that_mixture_meV_per_atom": 97}, "notes_on_the_results": {"notes": ["DFT reaches this structure both by itself and after a learned potential has taken the relaxation's first steps. No distortion of lower symmetry was looked for, except any that an order of spins or orbitals brings, so the crystal may be unstable against one.", "The values with spin–orbit coupling rest on a further run, with no atom moved. All the others leave it out. In our tests on six compounds, our DFT code and VASP differed by 0.01 eV per atom on average in the coupling's effect on the formation energy. The coupling's change in the states at the Fermi level is only rough, above all near a band's edge, since its tetrahedra aren't corrected for the bands' curvature.", "The crystal's relaxation began in space group C2/m with 11 atoms in the primitive cell, and ended within 0.03 Å of the higher symmetry of space group Immm.", "The InBi in the mixture lies 13 meV per atom below a measured form, which is in space group P4/nmm (COD 9008957).", "No lower state came from starting with parallel or opposed spins."], "on_the_method": {"known_error": "On compounds with a large volume per atom in our tests, it missed measured formation enthalpies by 0.06 eV per atom and volumes by 1.7% on average. Its competing phases and elements may have used any of our builds. Put on one zero, their energies agreed within 0.13 meV per atom in nine of ten, but about one magnetic run in fifty ended in another state."}}, "run_times": {"relaxation_and_ground_state": ["The learned potential PET-MAD, first guess at the structure, which DFT may not use (11 atoms): 11 s on 4 vCPUs (AMD EPYC).", "Our DFT code, r²SCAN+rVV10 single point, 4 runs (11 atoms): from 13 s (120 k-points, light settings) to 29 s (45 k-points, spin-polarised) on 4 vCPUs (AMD EPYC), summing to 82 s.", "Our DFT code, r²SCAN+rVV10 single point, 7 runs (spin-polarised, light settings): from 8 s (11 atoms, 120 k-points) to 20 s (22 atoms, 64 k-points) on 16 vCPUs (AMD EPYC), summing to 86 s.", "Our DFT code, r²SCAN+rVV10 relaxation, 4 runs (11 atoms): from 11 s (48 k-points, 5 steps) to 42 s (135 k-points, 13 steps) on 16 vCPUs (AMD EPYC), summing to 96 s.", "Our DFT code, r²SCAN+rVV10 single point with band energies (11 atoms, 135 k-points, bands at 123 k-points): 21 s on 16 vCPUs (AMD EPYC).", "Our DFT code, r²SCAN+rVV10 single point with density of states (11 atoms, 80 k-points, 640-point k-mesh for the density of states): 14 s on 16 vCPUs (AMD EPYC).", "Our DFT code, r²SCAN+rVV10+SOC single point with density of states (11 atoms, 80 k-points, 640-point k-mesh for the density of states): 34 s on 16 vCPUs (AMD EPYC).", "Together these used 73 vCPU-minutes."]}}